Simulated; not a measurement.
{"formula": "Rb2BaOs2O7", "space_group": "I4/mmm", "property": "Bader charges", "method": {"name": "r²SCAN, with Bader's analysis of the density", "program": "our DFT code", "known_error": "In our tests on over 100 crystals, our DFT code's and VASP's mean charges of an element differed by 0.01 e in the median, and by about 0.3 e at most, in perchlorates, where our DFT code's match a calculation with all the electrons."}, "notes": ["Sites are numbered by element in the order of the structure's list, and are given only where an element's atoms differ by 0.05 e or more.", "A Bader charge is not an oxidation state: in a salt it's usually smaller, and in an alloy it also counts how the atoms share the space.", "Our own script averages the atoms' charges, and gives any maximum of the density on a bond between two like atoms of a non-metal or metalloid to those atoms.", "The values leave out spin–orbit coupling.", "The remaining notes are on the crystal's structure and ground state.", "With spin–orbit coupling a gap in r²SCAN is usually too narrow, so it needn't be nearer the real one than the gap without.", "The magnetic orders were compared without spin–orbit coupling, which is strong on Os, and can change which is lowest.", "r²SCAN can choose the wrong magnetic order, or give one to a crystal that really has none."], "caution": "The crystal's structure or ground state is in some doubt; see the notes after the results.", "structure": {"cell": {"a": 3.948, "c": 22.432}, "sites": [["Rb", "4e", 0, 0, 0.1919], ["Ba", "2a", 0, 0, 0], ["Os", "4e", 0, 0, 0.4063], ["O", "2b", 0, 0, 0.5], ["O", "4e", 0, 0, 0.3235], ["O", "8g", 0, 0.5, 0.0892]], "relaxed_in": "r²SCAN", "starting_structure": "a calculated one from the Open Quantum Materials Database"}, "values": {"mean_charges_e": {"Rb": 0.86, "Ba": 1.59, "Os": 2.3, "O": -1.13}, "charges_of_unlike_sites_e": {"O1": -1.24, "O2": -1.07, "O3": -1.13}, "mean_basin_volumes_Å3": {"Rb": 23.4, "Ba": 19.8, "Os": 10.8, "O": 12.4}}, "ground_state": {"method": "r²SCAN", "program": "our DFT code", "energy_above_hull_meV_per_atom": 25, "magnetic_order": "antiferromagnetic"}, "notes_on_the_results": {"notes": ["The remaining notes are on the crystal's structure and ground state.", "Without a U, the gap in r²SCAN of a compound with moments on an open d shell can be several times too narrow."]}, "run_times": {"this_property": ["Our DFT code, r²SCAN single point with Bader charges (24 atoms, 128 k-points, spin-polarised): 61 s on 16 vCPUs (Intel Xeon)."]}}